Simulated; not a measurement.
{"formula": "Ag3NpF8", "space_group": "I4/mmm", "property": "magnetic ground state among collinear orders", "method": {"name": "r²SCAN+U (U = 1 eV on Np)", "program": "dft", "known_error": "Our tests don't give its error for the magnetic order of a compound of Np or Pu, and it can choose the wrong order, or give one to a crystal that really has none."}, "notes": ["The moments are spins alone, and a site's is that within a sphere whose radius is about 0.4 of its atom's shortest bond.", "A label such as Ag1 counts that element's sites, in the structure's order.", "The values with spin–orbit coupling rest on a further run, with no atom moved and the spins started along c. All the others leave it out. A small change in an actinide's spin doesn't show that the coupling matters little.", "The polarisation is averaged over about 0.1 eV.", "The moments on neptunium are the spins alone, without the orbital moment, which opposes the spin and is usually as large or larger. The real moments on neptunium, and their order, may be quite different, or they may vanish."], "caution": "Some of these results are doubtful; see the notes after them.", "values": {"magnetic_order": "ferromagnetic", "kind_of_order_is_decided_in_this_method": true, "net_moment_μB_per_formula_unit": 2.0, "magnetisation_T": 0.13, "site_moments_μB": {"Ag1": -0.21, "Ag2": -0.19, "Np": 2.49, "F": -0.03}, "spin_polarisation_at_fermi_level_percent": 100, "whole_band_gap_of_the_insulating_spin_eV": 3.17, "with_spin_orbit": {"sizes_of_spin_moments_μB": {"Ag": 0.18, "Np": 2.36}, "net_spin_moment_μB_per_formula_unit": 1.95}, "without_it_on_the_same_k_points": {"sizes_of_spin_moments_μB": {"Ag": 0.2, "Np": 2.49}, "net_spin_moment_μB_per_formula_unit": 2.0}, "list_of_orders": [{"order": "parallel spins", "energy_meV_per_magnetic_atom": 0}, {"order": "spins opposed in none of the Np–Np pairs at 5.57 Å and all at 6.82 Å", "energy_meV_per_magnetic_atom": 17.8}, {"order": "spins opposed in all of the Np–Np pairs at 5.57 Å and half at 6.82 Å", "energy_meV_per_magnetic_atom": 78}, {"order": "no moments", "energy_meV_per_magnetic_atom": 2316}]}, "structure": {"cell": {"a": 5.568, "c": 11.142}, "sites": [["Ag", "2a", 0, 0, 0], ["Ag", "4d", 0, 0.5, 0.25], ["Np", "2b", 0, 0, 0.5], ["F", "16m", 0.2345, 0.2345, 0.3833]], "relaxed_in": "r²SCAN+U (U = 1 eV on Np)", "starting_structure": "a calculated one, made by putting other elements into a structure from the Materials Project or the Crystallography Open Database and relaxing it with the learned potential PET-OMat"}, "ground_state": {"method": "r²SCAN+U", "program": "dft", "energy_above_hull_meV_per_atom": 5}, "notes_on_the_results": {"notes": ["By their coarse meshes of k-points, the list's energies can be several meV off.", "This is the lowest state found from 19 collinear starts. The list's distances and energies, per Np, are from rougher runs with fewer k-points, on the structure relaxed from parallel spins. With the full k-points, and relaxed only where that promised a gain, the best other state lies 18.5 meV per Np higher. The list leaves out further states, from +84 up.", "The electrons with a U may settle in several states, and this is the lowest that a search found in this cell.", "The ground state's Fermi level lies about 0.1 eV below a gap of about 1.8 eV, with 1 hole between them for every 12 atoms. It is a half-metal, with its gap in the minority spin.", "The crystal comes out as a metal with its U, which suits insulators: a U favours moments, and an order of charges or orbitals that would open a gap can be missed."]}}